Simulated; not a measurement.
{"fragment": "WOCl3", "formula": "WOCl3", "covered_by": "Si*, 18 in the cell, or 14.5 a nm²", "face": "tetragonal WSi₂(112)", "about": "Part of a network of reactions for the thermal atomic layer deposition of WSi2 on itself. The slab was cut from the crystal at rev-vdW-DF2's lattice (a = 3.226, c = 7.858 Å), and is 8.4 Å thick, with its lowest 57% of atoms held and Si outermost. In rev-vdW-DF2 it had the lowest surface energy of 19 endings of 9 low-index faces that aren't polar, each in its smallest cell, at chemical potentials midway between those of the film's equilibria with its two neighbouring solids. In rev-vdW-DF2's tests of this slab with Cl, CO and an adatom, a finer k-mesh than the energies' moved an energy of adsorption by up to 0.005 eV (0.3%), a wider cell (where the site was the same) by 0.04 eV (2.4%), and more held layers by 0.09 eV (5.5%), where the percentages are of those energies' mean size. Its outer atoms shift off their symmetric places, in patterns that lie within 0.02 eV a cell of one another. The film is taken to be this form of the crystal, though it may grow in another, or be amorphous.", "method": "Plane-wave PAW DFT in our DFT code. rev-vdW-DF2 made the structures and vibrations, from starts that learned potentials proposed, and r²SCAN+rVV10, optB88-vdW and RPBE are single points on those structures. optB88-vdW is close kin to rev-vdW-DF2, so their agreement shows little. RPBE has no dispersion, so it binds large fragments too weakly, to the slab and to each other. A star marks what is adsorbed. Energies are electronic, with no zero-point energy unless they say so. PET-MAD ran with D3 dispersion. The slab is W24Si60, with its lowest 48 atoms held, in a cell of 1.24 nm² by 27.5 Å, with a dipole correction. Its k-mesh is 2×2 shifted for structures and 3×3 for energies, which are extrapolated from a Gaussian smearing of 0.2 eV. Each energy had a search for lower electronic states. rev-vdW-DF2's also tested for a magnet, and the other methods have spin only where it found one. In a bond or a structure the slab's atoms are marked (s) and the layer's (l), and z is from the slab's highest atom under the layer alone. Atoms count as bonded within 1.22 times the sum of their covalent radii plus 0.1 Å, and hollows of different stacking aren't told apart. Wavenumbers are with the slab held still, so by the reduced mass the stretch of a bond to one of its atoms is too low, by up to about half where that atom is much the lighter. The layer is held still too, so the stretch of a heavy atom's bond to one of its light atoms can be several times too low. The layer serves as the surface. Its atoms stay near their places in the lowest arrangement found in which all touch the slab, and none of the slab's moves by over about 1.8 Å. Each energy is taken against that layer alone. Whatever the equation names is added to the whole layer. Whether such a layer would form, or last at a process's temperature, isn't tested here.", "the_layer_alone_in_rev-vdW-DF2": {"copies_by_their_bonds": {"Si to 1 Si": 7, "Si to 2 Si and 1 W": 6, "Si to 2 Si": 2, "Si to 1 Si and 1 W": 1, "Si to 3 Si and 1 W": 1, "Si to 3 Si": 1}, "contacts_of_bonding_length_between_copies": {"Si–Si": 27}, "it_rebuilds_the_face": "It moves atoms of the slab by up to about 1.4 Å."}, "known_errors": ["Against 9 binding energies of H, O and small molecules on Ru, Rh and Ir, derived from measurements, the mean absolute error was 0.33 eV (29% of the mean size) in rev-vdW-DF2, 0.49 (43%) in r²SCAN+rVV10, 0.33 (29%) in optB88-vdW and 0.29 (25%) in RPBE. In rev-vdW-DF2, all of them were too strong. RPBE's error is mostly that of NH₃ and two alkanes, which it binds too weakly or not at all. In rev-vdW-DF2, 7 differences between them of over 0.2 eV (0.61 on average) were 25% off, and 100% had the right sign. So rev-vdW-DF2 missed our pass mark (0.2 eV and 25%, with differences under 50% off and 85% right in sign). Trends between faces are barely tested. No measured case had a halogen, a precursor or a large ligand, or was on Mo or a compound.", "In all 26 whole reactions that were checked against tabulated enthalpies (of metal halides, carbonyls and RuO₄), all four methods put the way from the gaseous precursor to the film too far uphill, by a mean 1.6 to 1.9 eV a molecule (47% to 57% of the mean size). Their spread doesn't show this error, and how it's shared among the steps is unknown.", "That check is of clean faces. Among spectators only two values were checked, water's binding among O on Ru and CO's barrier to burning among O on Rh (with 0.44 of a layer, against the measured 0.5), and the mean absolute error was 0.18 eV (20% of the mean size) in rev-vdW-DF2, 0.33 (37%) in r²SCAN+rVV10, 0.18 (21%) in optB88-vdW and 0.27 (30%) in RPBE. These are too few for a pass.", "A lower arrangement may exist. A fragment that is no step's reactant has seldom had such a start.", "Of 161 random states and tops on covered faces, a search twice as long from another seed found one lower by over 0.1 eV for 29 (18%), by 1.12 eV at most, and only a higher one for 25. It found one for 1 of the 2 that had none.", "In 14 random cases with no spin in the narrower cells, VASP's r²SCAN+rVV10 gave the saddles' heights over their two ends within 0.008 eV of this program's on average (1.0% of their mean size), and 0.04 eV at worst."], "search": "The learned potential PET-MAD relaxed 112 starts, and then 96 changes to the lowest. Another learned potential relaxed the lowest again, with more starts. DFT relaxed 5 of the proposed structures.", "reaction": "WOCl3(g) → WOCl3*", "its_energy_eV": {"covered": {"rev-vdW-DF2": -2.64, "r²SCAN+rVV10": -2.84, "optB88-vdW": -2.63, "RPBE": -1.18, "range": "1.66 eV, 71% of their mean size (0.21 eV without RPBE)", "signs": "agree"}, "clean": {"rev-vdW-DF2": -3.08, "r²SCAN+rVV10": -3.3, "optB88-vdW": -3.04, "RPBE": -1.39}}, "rise_from_the_clean_face_eV": {"rev-vdW-DF2": 0.45, "r²SCAN+rVV10": 0.47, "optB88-vdW": 0.41, "RPBE": 0.21, "range": "0.26 eV, 68% of their mean size (0.06 eV without RPBE)", "signs": "agree"}, "in_rev-vdW-DF2": {"bonded": "W to 2 Si; Cl to 1 Si; O to 1 Si", "bonded_on_the_clean_face": "W to 5 Si and 2 W; Cl to 1 Si (×2); O to 1 Si and 1 W", "bonds_to_the_slab_Å": {"W1–Si(l)": [2.48, 2.5], "Cl2–Si(l)": [2.31], "O5–Si(l)": [1.69]}, "own_bonds_Å": {"W1–Cl2": 2.56, "W1–Cl3": 2.31, "W1–Cl4": 2.33, "W1–O5": 1.9}, "bader_charge_e": -1.5, "bader_charges_e": {"W1": 1.45, "Cl2": -0.6, "Cl3": -0.51, "Cl4": -0.53, "O5": -1.32}, "work_function_eV": {"the_layer_alone": 4.77, "with_it": 4.99}, "structure_Å": "W1 0.00 0.00 3.66; Cl2 -2.10 1.40 4.07; Cl3 -1.22 -1.67 4.67; Cl4 2.02 -1.10 4.04; O5 0.84 1.71 3.68; Si(l) -1.66 0.69 1.92; Si(l) 0.25 -0.94 1.38; Si(l) 1.19 2.69 2.35"}, "doubts": ["Some of these results are doubtful; see the notes after them."], "notes_on_the_results": {"doubts": ["WOCl3* moves an atom of the slab or the layer by 1.17 Å, so it doesn't simply lie on the face as that was cut.", "WOCl3* on the clean face moves an atom of the slab by 1.48 Å, so it doesn't simply lie on the face as that was cut.", "In rev-vdW-DF2 2 of 5 starts of WOCl3* on the clean face didn't stay as they were. The lowest of those became WOCl2* + Cl*, 0.33 eV below the given state, which may be short-lived."]}, "run_times": ["a search for a fragment's layers with the learned potential PET-MAD (113 atoms): 3,032 s on 16 vCPUs (AMD EPYC).", "anneals by molecular dynamics, and relaxations with a learned potential, and not DFT (102 atoms): 103 s on one shared H100.", "relaxations with a learned potential, and not DFT, 2 runs (102 to 107 atoms): 2 to 32 s each on one shared H100.", "rev-vdW-DF2 relaxation of a slab in our DFT code, 10 runs (102 to 107 atoms): 54 to 872 s each on 16 vCPUs (AMD EPYC, Intel Xeon).", "rev-vdW-DF2 single point on a slab in our DFT code, with a search for lower electronic states, 4 runs (102 to 107 atoms): 28 to 446 s each on 16 vCPUs (AMD EPYC).", "a search for a fragment's poses with the learned potential PET-MAD (107 atoms): 1,010 s on 16 vCPUs (AMD EPYC).", "r²SCAN+rVV10 single point on a slab in our DFT code, with a search for lower electronic states, 2 runs (102 to 107 atoms): 154 to 155 s each on 16 vCPUs (AMD EPYC).", "optB88-vdW single point on a slab in our DFT code, with a search for lower electronic states, 2 runs (102 to 107 atoms): 45 to 62 s each on 16 vCPUs (AMD EPYC).", "RPBE single point on a slab in our DFT code, with a search for lower electronic states, 2 runs (102 to 107 atoms): 40 to 51 s each on 16 vCPUs (AMD EPYC).", "rev-vdW-DF2 single point on a slab in our DFT code, with a search for lower electronic states (107 atoms): 201 s on 32 vCPUs (AMD EPYC).", "rev-vdW-DF2 force constants of an adsorbate by finite differences in our DFT code (107 atoms): 746 s on 16 vCPUs (Intel Xeon)."]}